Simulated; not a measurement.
{"formula": "La4Cu6MnS10", "space_group": "P-1", "property": "the gap and the moments in HISS, a hybrid with two range separations", "method": {"name": "a middle-range hybrid, starting from the crystal as relaxed in r²SCAN", "program": "dft", "run_in": "HISS", "in_general": "HISS has exact exchange only at middle range (Lucero et al., 2012). Spin–orbit coupling and zero-point motion are left out. Allowing for those, in our tests it usually beat HSE06 in main-group semiconductors above 1.5 eV (tetrahedral ones mostly within 0.3), copper and silver halides, and wide-gap ionic crystals, though there it stays too narrow. Narrower gaps were too wide, and transition-metal oxides' by up to 3 eV. The DFT code gives the levels and the moments, and our own scripts find the band edges among them.", "caveats": ["The authors of HISS fitted its three parameters partly to the band gaps of a small set of solids, and this crystal may have been among them."]}, "notes": ["The DFT code calculated the crystal as relaxed in r²SCAN, with no atom moved and in its magnetic order, in HISS, which has exact exchange only at middle range, on PBE: at most 36%, where two electrons are 0.8 Å apart, and none where they meet or are far apart."], "values": {"band_gap_by_HISS_in_eV": 2.88, "excess_of_the_least_direct_gap_over_the_band_gap_by_HISS_in_eV": 0}, "structure": {"cell": {"a": 6.604, "b": 7.301, "c": 8.822, "alpha": 83.56, "beta": 74.3, "gamma": 89.86}, "sites": [["La", "2i", 0.2234, 0.426, 0.6722], ["La", "2i", 0.4421, 0.0899, 0.2523], ["Cu", "2i", 0.057, 0.8391, 0.5492], ["Cu", "2i", 0.1671, 0.4041, 0.0734], ["Cu", "2i", 0.2764, 0.7039, 0.1543], ["Mn", "1a", 0, 0, 0], ["S", "2i", 0.0293, 0.9142, 0.283], ["S", "2i", 0.1802, 0.4069, 0.3315], ["S", "2i", 0.1804, 0.6924, 0.9187], ["S", "2i", 0.372, 0.2056, 0.9258], ["S", "2i", 0.41, 0.7707, 0.4997]], "relaxed_in": "r²SCAN", "starting_structure": "a measured one from the Crystallography Open Database"}, "notes_on_the_results": {"notes": ["Band gap (HISS): 2.88 eV, direct. That is in the zone of the magnetic cell, which is twice as large as the crystal's primitive cell and folds its bands. r²SCAN's own gap is 1.73 eV, and direct.", "Moments in HISS: Mn 4.49 (4.34 before) μB, with a net moment of 0.00 μB per formula unit."]}, "run_times": {"this_calculation": ["HISS single point with band energies (42 atoms, 8 k-points, bands at 5 k-points, spin-polarised): 18 min on 32 vCPUs (AMD EPYC)."]}}